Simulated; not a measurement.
{"formula": "YSbSe3", "space_group": "P2_1/m", "property": "electronic permittivity and Born charges", "method": {"name": "HSE06 perturbation theory, with the ions held, on the structure from r²SCAN+rVV10", "program": "dft", "known_error": "In our tests of HSE06 on 19 crystals without moments, the electronic permittivity was typically 2% from the measured one, and at worst 35% too low."}, "notes": ["The indices and the reflectance, at normal incidence, hold well below the gap and above the vibrations, and the polarisability is by Clausius and Mossotti's relation. A single permittivity is a mean over directions, and the single index and the reflectance follow from the mean electronic permittivity. The principal indices are listed lowest first, and the birefringence is their spread.", "Tensors have x along a and y in the plane of a and b, and a Born tensor is that of the atom at its site's listed position, with a row for each direction of the field. An element's sites are numbered in the structure's order.", "The structure's stability wasn't tested in HSE06.", "The values leave out spin–orbit coupling.", "The remaining notes are on the crystal's structure and ground state.", "Without spin–orbit coupling, a narrow gap in r²SCAN+rVV10 of a compound of Sb, Te, Hg or Tl can be too wide as well as too narrow."], "caution": "Some of these results are doubtful; see the notes after them.", "values": {"electronic_permittivity": 8.23, "refractive_index": 2.87, "principal_refractive_indices": [2.514, 2.958, 3.1], "birefringence": 0.586, "reflectance_below_the_gap": 0.233, "electronic_polarisability_Å3_per_formula_unit": 23.9, "electronic_permittivity_tensor": [[8.71, 0, -0.28], [0, 9.61, 0], [-0.28, 0, 6.36]], "born_charges_e": [{"site": "Y", "mean": 3.45, "tensor": [[4.34, 0, -0.27], [0, 3.82, 0], [-0.26, 0, 2.19]]}, {"site": "Sb", "mean": 3.79, "tensor": [[4.16, 0, 0.27], [0, 5.32, 0], [0.12, 0, 1.88]]}, {"site": "Se1", "mean": -2.15, "tensor": [[-3.23, 0, 0.04], [0, -2.03, 0], [-0.14, 0, -1.2]]}, {"site": "Se2", "mean": -2.21, "tensor": [[-2.21, 0, -0.09], [0, -3.83, 0], [0.15, 0, -0.6]]}, {"site": "Se3", "mean": -2.87, "tensor": [[-3.06, 0, 0.05], [0, -3.28, 0], [0.14, 0, -2.27]]}]}, "structure": {"cell": {"a": 7.237, "b": 4.044, "c": 9.69, "beta": 90.37}, "sites": [["Y", "2e", 0.0745, 0.25, 0.1839], ["Sb", "2e", 0.4128, 0.25, 0.7979], ["Se", "2e", 0.1, 0.25, 0.6569], ["Se", "2e", 0.4211, 0.25, 0.3424], ["Se", "2e", 0.7718, 0.25, 0.9921]], "relaxed_in": "r²SCAN+rVV10", "starting_structure": "a calculated one from the Alexandria database"}, "ground_state": {"method": "r²SCAN+rVV10", "program": "dft", "energy_above_hull_meV_per_atom": 30, "magnetic_order": "none"}, "notes_on_the_results": {"notes": ["Light that passes straight through the layers has indices of 2.950 and 3.100, which differ by 0.150.", "Where the gap without exact exchange is narrow or closed, as it is here, HSE06's electronic permittivity can be far off."]}, "run_times": {"this_property": ["HSE06 single point (10 atoms, 36 k-points): 13 s on 16 vCPUs (AMD EPYC).", "HSE06 DFPT permittivity and Born charges with their ground state (10 atoms, 36 k-points, further k-points of its own for the field's response): 3.3 min on 32 vCPUs (Intel Xeon).", "Together these used 1.8 vCPU-hours."]}}